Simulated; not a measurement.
{"formula": "NaAlTe2", "space_group": "I4/mcm", "property": "surface energy and band edges", "of": {"face": "(1 1 0)", "termination": "half a plane of Na, with Te at 0.88 Å beneath it as cut"}, "method": {"name": "r²SCAN+rVV10 on a slab, with HSE06 for the band edges that are marked so", "program": "dft", "known_error": "In our tests on ten faces, ionisation energies were on average 0.4 eV off in HSE06 and 0.8 in r²SCAN, and up to 1.1 and 1.7 too low (MgO), and seven faces' affinities 0.3 and 0.4 eV off on average, and up to 0.9 and 1.2; the surface energy is untested."}, "notes": ["The cut leaves half of one plane on each side, and a face that ends in a whole plane can have very different values.", "The cut breaks 20.2 Na–Te (3.48 Å) bonds per nm², besides 5.1 Na–Na (3.41 Å) contacts, for the two new faces together.", "The slab is bare and stoichiometric. A learned potential (PET-OMat) chose its cut and starting positions, from which r²SCAN+rVV10 relaxed it, with its middle held. A reconstruction may have been missed.", "The values leave out spin–orbit coupling.", "The remaining notes are on the crystal's structure and ground state.", "The gap in r²SCAN+rVV10 is typically 20 to 30% too narrow, by our tests."], "structure": {"cell": {"a": 8.2, "c": 6.823}, "sites": [["Na", "4a", 0, 0, 0.25], ["Al", "4b", 0, 0.5, 0.25], ["Te", "8h", 0.1738, 0.6738, 0]], "relaxed_in": "r²SCAN+rVV10", "starting_structure": "a calculated one from the Materials Project", "slab": {"atoms": 64, "thickness_A": 23.2, "surface_cell": {"a": 6.82, "b": 11.6, "gamma": 90.0}}}, "values": {"surface_energy_J_per_m2": 0.26, "ionisation_energy_eV": 4.09, "electron_affinity_eV": 2.35, "ionisation_energy_hse06_eV": 4.3, "electron_affinity_hse06_eV": 2.28, "gap_at_face_eV": 1.73, "tensile_surface_stress_averaged_over_directions_N_per_m": 0.0, "outer_atoms_move_out_from_slab_middle_A": {"Na": -0.62}}, "ground_state": {"method": "r²SCAN+rVV10", "program": "dft", "energy_above_hull_meV_per_atom": 0, "magnetic_order": "none"}, "run_times": {"this_property": ["The learned potential PET-OMat, first guess at the structure, which DFT may not use (8 atoms): 11 s on 4 vCPUs (Intel Xeon).", "The learned potential PET-OMat, screening and relaxations of candidate slabs, 3 runs (at most 128 atoms): from 77 s (1 face) to 3.1 min (13 faces) on 16 vCPUs, summing to 5.8 min.", "r²SCAN+rVV10 relaxation in a fixed cell, 3 runs (6 k-points, cell with vacuum): from 9 s (24 atoms, 6 steps) to 81 s (32 atoms, 14 steps) on 16 vCPUs (AMD EPYC), summing to 2.0 min.", "r²SCAN+rVV10 single point, 3 runs: from 8 s (8 atoms, 48 k-points) to 22 s (24 atoms, 9 k-points, cell with vacuum) on 4 vCPUs (AMD EPYC), summing to 49 s.", "r²SCAN+rVV10 single point, 3 runs (cell with vacuum): from 11 s (40 atoms, 9 k-points) to 15 s (32 atoms, 6 k-points) on 16 vCPUs (AMD EPYC), summing to 40 s.", "r²SCAN+rVV10 single point, 4 runs: from 4 s (8 atoms, 54 k-points) to 96 s (64 atoms, 6 k-points, cell with vacuum) on 4 vCPUs, summing to 2.6 min.", "r²SCAN+rVV10 single point with band energies, 2 runs (cell with vacuum): 26 s (40 atoms, 9 k-points, bands at 16 k-points) and 56 s (64 atoms, 6 k-points, bands at 14 k-points) on 16 vCPUs (AMD EPYC).", "r²SCAN+rVV10 single point with band energies (8 atoms, 45 k-points, bands at 1 k-point): 6 s on 4 vCPUs (AMD EPYC).", "HSE06 single point with band energies (8 atoms, 45 k-points, bands at 5 k-points): 11 s on 16 vCPUs (AMD EPYC).", "HSE06 single point, 2 runs (4 k-points, cell with vacuum): 26 s (24 atoms) and 1.7 min (48 atoms) on 16 vCPUs (AMD EPYC).", "r²SCAN+rVV10 relaxation in a fixed cell, 2 runs (6 k-points, cell with vacuum): 4 s (48 atoms, 5 steps) and 4 s (64 atoms, 4 steps) on one H100 GPU.", "r²SCAN+rVV10 single point with band energies (8 atoms, 3×3×3 k-mesh, bands at 1 k-point): 3 s on 4 vCPUs (AMD EPYC 9R45).", "Together these used 3.5 vCPU-hours and 9 s of an H100.", "These runs were for 3 cuts of its faces together."]}}